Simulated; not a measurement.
{"material": "amorphous Ta₆₂Cu₂₃Ir₈Pt₇", "nominal_atomic_percent": {"Cu": 23.0, "Ir": 8.0, "Pt": 7.0, "Ta": 62.0}, "how_its_cells_were_made": "The learned potential PET-MAD-S 1.6 cooled 6 melts of about 100 atoms (starting temperature 2500 to 3000 K) at 20 to 24 K/ps, with its pressure corrected to DFT's, to 45% of their starting temperature, and then to 300 K in a few ps. VASP, in r²SCAN at one k-point, without spin, then relaxed each glass's atoms and volume at 0 K. So fast a quench leaves more disorder than a real glass has, and the composition may really crystallise or unmix.", "cell": "Number 2 of 6. One cell's values scatter about the glass's.", "atoms_in_the_cell": {"Cu": 23, "Ir": 8, "Pt": 7, "Ta": 63}, "structure": {"method": "A learned potential's quench, relaxed in r²SCAN by VASP.", "cubic_cell_side_angstrom": 11.863, "positions_angstrom": {"Cu": [[10.44, 2.32, 2.03], [6.73, 0.46, 9.87], [0.69, 8.64, 11.66], [9.77, 7.55, 7.68], [6.57, 10.51, 8.23], [11.51, 10.98, 11.36], [10.54, 5.92, 4.82], [6.95, 8.26, 6.77], [11.41, 4.48, 10.5], [9.73, 4.77, 2.52], [8.67, 7.05, 5.67], [1.57, 3.21, 11.12], [5.22, 1.88, 6.78], [11.83, 6.6, 6.9], [1.55, 5.61, 11.62], [4.64, 1.45, 10.07], [1.25, 1.69, 1.07], [8.04, 1.82, 11.33], [6.8, 0.25, 6.37], [8.45, 0.65, 8.17], [1.91, 10.82, 0.21], [8.31, 7.37, 11.69], [9.11, 11.62, 10.54]], "Ir": [[2.2, 7.55, 7.95], [11.43, 7.0, 2.74], [5.22, 7.24, 2.22], [7.46, 9.22, 4.39], [10.45, 3.33, 4.6], [6.48, 2.28, 4.64], [6.99, 5.23, 10.37], [0.88, 3.02, 6.22]], "Pt": [[9.02, 10.07, 8.37], [10.73, 8.47, 5.14], [2.04, 5.01, 9.22], [3.66, 1.07, 0.51], [5.1, 10.67, 3.12], [5.51, 4.25, 3.07], [3.96, 3.75, 10.65]], "Ta": [[0.91, 9.25, 2.36], [6.35, 6.84, 4.51], [8.05, 4.65, 4.52], [8.96, 0.06, 1.27], [3.31, 8.97, 3.93], [5.33, 4.44, 6.19], [1.97, 0.84, 10.13], [3.39, 2.99, 4.81], [7.21, 9.91, 10.92], [3.49, 0.18, 5.27], [7.1, 9.31, 1.73], [5.67, 7.61, 11.14], [6.32, 3.19, 8.91], [11.15, 0.05, 9.06], [2.64, 9.71, 6.57], [3.24, 2.79, 8.05], [9.24, 2.97, 9.14], [11.62, 11.74, 2.02], [0.1, 4.15, 1.31], [10.71, 1.27, 6.63], [7.2, 5.53, 1.46], [9.91, 0.84, 4.07], [7.47, 7.84, 9.12], [0.58, 10.85, 4.76], [5.87, 3.11, 0.36], [10.79, 6.55, 0.34], [4.27, 5.69, 0.5], [11.71, 9.49, 7.37], [2.91, 7.73, 10.72], [0.27, 6.93, 9.52], [10.34, 4.5, 7.02], [0.93, 4.78, 3.99], [10.34, 8.82, 10.09], [2.56, 11.6, 2.62], [1.76, 10.03, 9.37], [3.61, 5.82, 4.05], [8.14, 2.69, 6.54], [6.25, 0.15, 0.76], [1.39, 7.49, 4.99], [4.1, 11.69, 8.1], [4.35, 7.26, 6.32], [4.61, 5.72, 8.84], [7.83, 2.56, 2.29], [1.42, 0.36, 7.27], [4.29, 10.62, 10.68], [9.79, 10.03, 3.28], [5.37, 9.99, 5.89], [2.03, 6.74, 1.97], [0.93, 1.8, 3.88], [4.67, 8.78, 8.63], [9.91, 9.26, 0.83], [2.83, 3.69, 1.93], [9.15, 4.07, 0.09], [4.86, 1.59, 2.79], [2.39, 5.14, 6.56], [10.96, 1.85, 11.31], [7.54, 5.41, 7.45], [9.43, 5.88, 9.66], [8.79, 7.25, 2.9], [7.31, 11.85, 3.68], [3.77, 9.14, 1.15], [9.11, 10.63, 5.9], [0.29, 2.76, 8.74]]}}, "density": {"method": "The volume that VASP's r²SCAN gave after the learned potential's quench.", "known_error": "Against 31 measured amorphous metals it was 3% high on average, and its root-mean-square error in a change was 9%.", "g_per_cm3": 15.7}, "resistivity": {"method": "Calculated by the Kubo–Greenwood formula, in r²SCAN without spin, by our plane-wave PAW DFT code, at 500 eV on a shifted 3×3×3 mesh. The formula's delta function is broadened to a half-width of 0.1 eV at 1/e of its height. The conductivity is averaged over the axes. The structure is VASP's relaxed one, with no thermal motion, so the temperature enters only by the Fermi function. Spin–orbit coupling, localisation beyond the cell, and a real sample's impurities, voids and surfaces are left out.", "known_error": "It narrowly missed our bar on 93 measured amorphous metals with under 40% of Mn, Fe and Co. It was about 10% low on average, and the root-mean-square error of the logarithm was 26% (32% among films), against 53% for one constant. By a split made afterwards, the 71 that are based on transition metals give 21% against 28%, with 83% of clearly different pairs in the right order, where our bar is 85%. All ten that measure over 300 µΩ cm came out at 0.4 to 0.7 of that. Only one of the 93 held nitrogen, and none was a boride or phosphide of an early transition metal.", "cautions": ["Some of these results are doubtful; see the notes after them."], "at_300_k_microohm_cm": 170.0, "at_other_broadenings_microohm_cm": {"0.05 eV": 186.0, "0.2 eV": 163.0, "0.4 eV": 158.0}, "notes_on_the_results": {"cautions": ["In this cell, the program found no broadening at which the conductivity is level at 300 K.", "Among the checked alloys that were calculated at 100 to 200 µΩ cm, one constant did as well as this method (22%), so a small difference from another such alloy may not be real."]}}, "density_of_states": {"method": "Our sums over the same levels, in r²SCAN without spin, by our plane-wave PAW DFT code, each broadened by exp(−x²/s²) with s = 0.15 eV, and counting both spins.", "known_error": "It wasn't checked against measurements. A measured Sommerfeld coefficient is larger than the bare one, by the electrons' coupling to vibrations and spins.", "at_the_fermi_level_per_ev_and_atom": 0.67}, "run_times": ["r²SCAN ground state and Kubo–Greenwood sums in our DFT code (101 atoms): 484 s on 16 vCPUs (AMD EPYC)."]}